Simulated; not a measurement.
{"formula": "NaMn(CN)3", "space_group": "R-3", "property": "surface energy and band edges", "of": {"face": "(0 1 -1 2)", "termination": "Na (out of NaC), with N at 0.16 Å, C (out of NaC) at 1.23 Å and N at 2.25 Å beneath it as cut"}, "method": {"name": "r²SCAN on a slab, with HSE06 for the band edges that are marked so", "program": "dft", "known_error": "Magnets with a gap are untested, and on ten faces of other crystals ionisation energies were on average 0.8 eV too low in r²SCAN and 0.4 eV off in HSE06, and up to 1.7 and 1.1 too low."}, "notes": ["The slab was started in the crystal's magnetic order, and no other was tried at the face.", "The band edges given are the crystal's own.", "The surface stress is rough: in our test on one face of a metal, it went from 0.8 to 1.9 N/m with the mesh and the thickness.", "The moments are sizes, for each element's outermost atoms, however deep those lie. Each is within a sphere whose radius is about 0.4 of its atom's shortest bond, so a change in that bond at the face changes the value by that alone.", "The cut isn't flat, but goes round some atoms.", "The cut breaks 16.6 Na–N (2.45 to 2.90 Å), 12.5 Na–C (2.83 to 2.91 Å) and 4.2 Mn–N (2.20 Å) bonds per nm², for the two new faces together.", "The slab's atoms weren't shaken in DFT, so any distortion that orders the orbitals at the face may have been missed. In our tests with a U on six faces whose ions have a choice of orbitals, shaking lowered two surface energies, by 12 and 23%.", "The slab is bare and stoichiometric. A learned potential (PET-OMat) chose its cut and starting positions, from which r²SCAN relaxed it, with its middle held. A reconstruction may have been missed.", "The remaining notes are on the crystal's structure and ground state.", "r²SCAN can choose the wrong magnetic order, or give one to a crystal that really has none."], "caution": "Some of these results are doubtful; see the notes after them.", "structure": {"cell": {"a": 6.435, "c": 19.469}, "sites": [["Na", "6c", 0, 0, 0.1861], ["Mn", "3a", 0, 0, 0], ["Mn", "3b", 0, 0, 0.5], ["C", "18f", 0.0284, 0.2488, 0.0608], ["N", "18f", 0.0051, 0.2863, 0.437]], "relaxed_in": "r²SCAN", "starting_structure": "a measured one from the Crystallography Open Database", "slab": {"atoms": 96, "thickness_A": 29.0, "surface_cell": {"a": 6.48, "b": 7.44, "gamma": 90.0}}}, "values": {"surface_energy_J_per_m2": 0.35, "ionisation_energy_eV": 5.49, "electron_affinity_eV": 5.05, "ionisation_energy_hse06_eV": 6.53, "electron_affinity_hse06_eV": 4.45, "work_function_eV": 5.19, "gap_at_face_eV": 0.0, "tensile_surface_stress_averaged_over_directions_N_per_m": 0.2, "outer_atoms_move_out_from_slab_middle_A": {"Na": -0.86}, "moment_within_spheres_of_topmost_atoms_μB": {"Mn": {"least": 0.82, "greatest": 4.04}}, "their_moment_within_spheres_in_the_crystal_μB": {"Mn": {"least": 0.78, "greatest": 4.13}}}, "ground_state": {"method": "r²SCAN", "program": "dft", "energy_above_hull_meV_per_atom": 196, "magnetic_order": "antiferromagnetic", "kind_of_order_is_decided_in_this_method": false}, "notes_on_the_results": {"notes": ["Relaxing moves Na atoms by up to 2.1 Å, so the values are of a face that has rearranged, and may no longer end as it was cut.", "The slab has next to no gap. That may be because its faces have states of their own, but also because its d or f electrons have filled other orbitals than in the crystal, so all its values are doubtful.", "HSE06 was run on a mesh that is coarse for a slab with no gap, so its band edges are less sure.", "Another cut of this face gives 0.42 J/m².", "The remaining notes are on the crystal's structure and ground state.", "The magnetic order is undecided, since the lowest states are too close to rank with confidence.", "In its magnetic order, a distortion strains the crystal by up to 0.9% and shifts atoms by up to 0.04 Å, which is averaged out in the structure that is given.", "Without a U, the gap in r²SCAN of a compound with moments on an open d shell can be several times too narrow."]}, "run_times": {"this_property": ["The learned potential PET-OMat, first guess at the structure, which DFT may not use (32 atoms): 9 s on 4 vCPUs (AMD EPYC).", "The learned potential PET-OMat, screening and relaxations of candidate slabs, 5 runs: from 12 s (at most 96 atoms) to 11 min (at most 200 atoms, 5 faces) on 16 vCPUs, summing to 30 min.", "r²SCAN relaxation in a fixed cell, 12 runs (spin-polarised, cell with vacuum): from 2.6 min (64 atoms, 12 k-points, 6 steps) to 31 min (192 atoms, 4 k-points, 12 steps) on 16 vCPUs (Intel Xeon), summing to 2.3 h.", "r²SCAN single point, 16 runs (spin-polarised): from 21 s (32 atoms, 72 k-points) to 25 min (128 atoms, 20 k-points, cell with vacuum) on 16 vCPUs (Intel Xeon), summing to 2.1 h.", "r²SCAN single point with band energies, 6 runs (spin-polarised): from 15 s (32 atoms, 18 k-points, bands at 1 k-point) to 31 min (192 atoms, 9 k-points, bands at 14 k-points, cell with vacuum) on 16 vCPUs (Intel Xeon), summing to 96 min.", "HSE06 single point with band energies (32 atoms, 18 k-points, bands at 5 k-points, spin-polarised): 86 s on 16 vCPUs (Intel Xeon).", "HSE06 single point, 3 runs (64 atoms, spin-polarised, cell with vacuum): from 11 min to 16 min (both of those: 12 k-points) on 16 vCPUs (Intel Xeon), summing to 41 min.", "Together these used 115 vCPU-hours.", "These runs were for 5 cuts of its faces together."]}}